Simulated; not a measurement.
{"formula": "RbTlB2Br8", "space_group": "R-3", "property": "refractive index and optical absorption", "method": {"name": "r²SCAN+rVV10 by independent particles, moved to HSE06's gap, without excitons, local fields, phonons or spin–orbit coupling", "program": "dft", "known_error": "In our tests on 54 crystals with direct gaps over 1.2 eV, it missed the refractive index measured below the gap by 3% on average, while Abbe numbers were about a quarter too high, and absorption near the edge was often only half the measured."}, "notes": ["If p, d or f levels of Tl form a band edge, spin–orbit coupling mixes them, which can brighten a weak or forbidden transition, though not one that parity forbids.", "The onsets share the error of HSE06's gap. In our tests on ten halides of Tl or Pb, HSE06 without spin–orbit coupling missed the measured gap by 0.3 eV on average, either way.", "In our tests on five halides of Tl or Pb, HSE06's gap with the coupling was 0.4 to 1.0 eV narrower than the measured one.", "Coordinates of k are in the reciprocal axes of the conventional cell.", "The remaining notes are on the crystal's structure and ground state.", "Without spin–orbit coupling, the gap in r²SCAN+rVV10 of a halide of Tl or Pb is typically about 10% too narrow.", "With spin–orbit coupling a gap in r²SCAN+rVV10 is usually too narrow, so it needn't be nearer the real one than the gap without."], "caution": "Some of these results are doubtful; see the notes after them.", "values": {"refractive_index_at_long_wavelengths": 1.85, "electronic_permittivity": 3.44, "refractive_index_at_589_nm": 1.89, "birefringence_at_long_wavelengths": 0.0, "birefringence_at_589_nm": 0.001, "abbe_number": 32, "onset_of_direct_absorption_at_1_per_μm_eV": 5.66, "onset_above_band_gap_eV": 0.12, "onset_of_direct_absorption_at_10_per_μm_eV": 5.76, "direct_absorption_at_589_nm_per_μm": 0, "efficiency_of_an_ideal_solar_cell_0.5_μm_thick_by_direct_absorption_percent": 0.0}, "structure": {"cell": {"a": 6.733, "c": 27.868}, "sites": [["Rb", "3a", 0, 0, 0], ["Tl", "3b", 0, 0, 0.5], ["B", "6c", 0, 0, 0.2384], ["Br", "6c", 0, 0, 0.1665], ["Br", "18f", 0.0167, 0.4403, 0.9305]], "relaxed_in": "r²SCAN+rVV10", "starting_structure": "a calculated one from the Alexandria database"}, "ground_state": {"method": "r²SCAN+rVV10", "program": "dft", "energy_above_hull_meV_per_atom": 6, "magnetic_order": "none"}, "notes_on_the_results": {"notes": ["Every transition is moved up by 0.73 eV, which makes the least direct gap 5.59 eV, as in HSE06. The band gap in HSE06 is 5.54 eV, and without phonons nothing is absorbed between the two.", "The transition across r²SCAN+rVV10's least direct gap, at a point near k = (0, 0, 0.5), is weak: its Kane energy 2|p|²/m is 0.23 eV, as a mean over polarisations (0.35 across c and 0.00 along c). That is summed over the 2 transitions within about 0.03 eV of the lowest. The first transition at that point whose mean Kane energy is 1 eV or more lies 0.31 eV higher.", "The polarisations' onsets lie close together: their spread, from where one reaches 1 per μm to where all do, is 0.01 eV.", "Up to 13 eV, the mean ε₂, smoothed by 0.1 eV, has peaks of 4.8 at 6.7 eV, 4.7 at 7.7 eV, 5.2 at 9.8 eV and 4.9 at 11.0 eV.", "Spin–orbit coupling, which is left out, narrows the least direct gap by 0.62 eV, and may move the onsets by as much."]}, "run_times": {"this_property": ["HSE06 single point with band energies (12 atoms, 16 k-points, bands at 6 k-points): 11 s on 16 vCPUs (AMD EPYC).", "r²SCAN+rVV10 single point with independent-particle optics (12 atoms, 49 k-points, 106 bands, k·p interpolation between the k-points): 50 s on 4 vCPUs (Intel Xeon).", "r²SCAN+rVV10 single point with independent-particle optics (12 atoms, 49 k-points, 1 k-point for the optics, 36 empty bands): 43 s on 4 vCPUs (Intel Xeon).", "Together these used 9.1 vCPU-minutes."]}}